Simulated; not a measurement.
{"formula": "Cd0.75Mg0.25Se", "space_group": "P6_3mc", "property": "random alloy", "of": {"alloy": "Cd1-xMgxSe", "x": 0.25}, "method": {"name": "r²SCAN+rVV10 on a special quasirandom cell of 88 atoms, at 0 K and without the entropy of mixing; the gap is HSE06's without spin–orbit coupling, self-consistent on one k-point, plus what a dense mesh adds in the end members, and with degenerate band edges averaged", "program": "The DFT code, and icet 4.0 for the arrangement", "known_error": "In our tests on 14 alloys of tetrahedral semiconductors, the gap (with spin–orbit coupling, where that was calculated) was on average 0.2 eV narrower than the measured one (mostly at low temperature); outside the nitrides the bowing was on average 0.1 eV off, and usually too small; and six alloys' interaction parameters lay on average 0.03 eV from those fitted to phase diagrams, usually above."}, "notes": ["The gap with spin–orbit coupling is HSE06's, less the 0.11 eV that the coupling takes from the end members' gaps in r²SCAN+rVV10, in proportion.", "Among measured and predicted phases the hull is of CdSe (P6_3mc) and MgSe (Fm-3m), and lies 5 meV per atom below the end members in this structure, from which the mixing energy is taken.", "The distances are means over each shared site's 4 nearest atoms.", "The formation energy is relative to hcp Cd, hcp Mg and trigonal Se."], "structure": {"cell": {"a": 4.286, "c": 6.988}, "sites": [[{"Cd": 0.75, "Mg": 0.25}, "2b", "1/3", "2/3", 0], ["Se", "2b", "1/3", "2/3", 0.376]], "relaxed_in": "r²SCAN+rVV10", "starting_structure": "one between the relaxed CdSe and MgSe, both begun in the structure of CdSe, which is a measured one from the Crystallography Open Database"}, "values": {"band_gap_eV": 2.05, "band_gap_with_spin_orbit_eV": 1.94, "gap_type": "direct", "valence_top_at": "Γ", "conduction_bottom_at": "Γ", "bowing_at_this_x_eV": 0.32, "end_members_gaps_in_this_structure_eV": {"CdSe": 1.58, "MgSe": 3.68}, "mixing_energy_meV_per_atom": 2.0, "interaction_parameter_eV_per_shared_site": 0.022, "formation_energy_eV_per_atom": -0.906, "density_g_per_cm3": 5.06, "volume_Å3_per_atom": 27.79, "volume_above_vegards_law_percent": -0.1, "mean_nearest_neighbour_distances_Å": {"Cd–Se": 2.64, "Mg–Se": 2.57}}, "ground_state": {"method": "r²SCAN+rVV10", "program": "dft", "energy_above_hull_meV_per_atom": 7}, "notes_on_the_results": {"notes": ["The structure is the supercell's average, in CdSe's symmetry, and the atoms lie up to 0.10 Å from its sites. A learned potential took the relaxation's first steps, and DFT finished it.", "Another structure of this formula, one built by analogy in space group P-43m, lies 1 meV per atom above the crystal, which counts as a tie, and has nearly the same volume."]}, "run_times": {"this_property": ["r²SCAN+rVV10 single point, 6 runs (4 atoms): from 4 s (486 k-points) to 23 s (144 k-points, spin-polarised) on 4 vCPUs, summing to 66 s.", "r²SCAN+rVV10 relaxation, 2 runs (4 atoms, 4 steps): 9 s (144 k-points) and 16 s (108 k-points) on 4 vCPUs.", "r²SCAN+rVV10 relaxation (88 atoms, 2×2×2 k-mesh, 4 steps): 11 min on 16 vCPUs (AMD EPYC).", "r²SCAN+rVV10 single point with band energies, 6 runs (4 atoms): from 3 s (144 k-points, bands at 3 k-points) to 8 s (108 k-points, bands at 64 k-points) on 4 vCPUs, summing to 32 s.", "r²SCAN+rVV10 single point with band energies (88 atoms, 1 k-point, bands at 1 k-point): 2.6 min on 16 vCPUs (Intel Xeon).", "The learned potential PET-MAD, first guess at the structure, which DFT may not use (4 atoms): 10 s on 4 vCPUs (Intel Xeon).", "The learned potential PET-MAD, relaxations of the shaken end members, with the choice of their supercell (88 atoms): 29 s on 4 vCPUs (Intel Xeon).", "HSE06 single point with band energies, 4 runs (4 atoms, bands at 2 k-points): from 14 s (22 k-points) to 38 s (196 k-points) on 16 vCPUs (AMD EPYC), summing to 1.7 min.", "icet and the learned potential PET-MAD, search for a special quasirandom structure, and its relaxation to start DFT from (88 atoms): 25 s on 4 vCPUs (Intel Xeon).", "r²SCAN+rVV10+SOC single point with band energies, 2 runs (4 atoms, 22 k-points, bands at 2 k-points): 12 to 16 s each on 4 vCPUs (AMD EPYC).", "HSE06 single point with unfolded bands (88 atoms, 1 k-point, bands at 1 k-point): 14 min on 32 vCPUs (AMD EPYC).", "Together these used 11 vCPU-hours.", "Its runs, timed or not, include those on its pure end members."]}}